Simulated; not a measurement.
{"formula": "YRh6Ge3Si", "space_group": "P-6m2", "property": "relaxed structure and formation energy", "method": {"name": "r²SCAN", "program": "dft", "known_error": "On alloys and other crystals with few anions or none in our tests, it missed measured formation enthalpies by 0.05 eV per atom and volumes by 1.5% on average. Its competing phases and elements may have used any of our builds. Put on one zero, their energies agreed within 0.13 meV per atom in nine of ten, but about one magnetic run in fifty ended in another state."}, "notes": ["A learned potential took the relaxation's first steps, and DFT finished it. No distortion of lower symmetry was looked for, except any that an order of spins or orbitals brings, so the crystal may be unstable against one.", "The hull is built from a list of measured and predicted phases of these elements, in the same method. Most of those were relaxed by a learned potential and then loosely by DFT, which in a few left the potential's cell as it was.", "In our tests the cohesive energies of 22 transition metals missed by 0.4 eV per atom on average, and a compound carries its elements' errors in proportion.", "The states at the Fermi level are averaged over about 0.1 eV.", "A label such as Rh1 counts that element's sites, in the structure's order.", "The formation energy is relative to hcp Y (ferromagnetic in r²SCAN, unlike the real metal; the moments lower that metal by about 40 meV per Y atom), fcc Rh, diamond Ge and diamond Si.", "Our list of phases has no other structure of this formula, so none was compared."], "values": {"formation_energy_eV_per_atom": -0.871, "energy_above_hull_meV_per_atom": 0, "cohesive_energy_eV_per_atom": 5.7, "band_gap_eV": 0.0, "states_at_fermi_level_per_eV_per_atom": 0.35, "unenhanced_sommerfeld_coefficient_mJ_per_K2_per_mol_of_atoms": 0.83, "density_g_per_cm3": 9.53, "volume_Å3_per_atom": 15.08, "magnetic_order": "none", "dimensions_of_bonding": 3, "is_polar": false, "nearest_neighbours_Å": {"Rh–Si": 2.43, "Rh–Ge": 2.45, "Y–Ge": 3.08}, "neighbours": {"Y": "6 Ge at 3.08 Å and 6 Rh at 3.13 Å", "Rh1": "1 Si at 2.43 Å, 4 Ge at 2.53 Å and 6 Rh (4 at 2.86 and 2 at 2.90 Å)", "Rh2": "2 Ge at 2.45 Å, 2 Si at 2.49 Å, 6 Rh (2 at 2.79 and 4 at 2.86 Å) and 2 Y at 3.13 Å", "Ge": "6 Rh (2 at 2.45 and 4 at 2.53 Å), 2 Ge at 2.91 Å and 2 Y at 3.08 Å", "Si": "9 Rh (3 at 2.43 and 6 at 2.49 Å) [tricapped trigonal prism]"}, "shortest_distances_of_other_pairs_Å": {"Y–Y": 3.8, "Si–Si": 3.8}, "lowest_mixture_of_other_formulas": [{"formula": "YRh6Ge4", "space_group": "P-6m2", "share_of_atoms": 0.75, "formation_energy_eV_per_atom": -0.78, "structure_is_by_analogy": true}, {"formula": "YRh6Si4", "space_group": "P-6m2", "share_of_atoms": 0.25, "formation_energy_eV_per_atom": -1.048, "structure_is_from": "Alexandria"}], "energy_above_that_mixture_meV_per_atom": -24}, "structure": {"cell": {"a": 7.101, "c": 3.798}, "sites": [["Y", "1a", 0, 0, 0], ["Rh", "3j", 0.5306, 0.4694, 0], ["Rh", "3k", 0.2023, 0.7977, 0.5], ["Ge", "3k", 0.8032, 0.1968, 0.5], ["Si", "1c", "1/3", "2/3", 0]], "relaxed_in": "r²SCAN", "before_relaxation": {"source": "a guess, made by putting other elements into another crystal's structure, and relaxing or resizing it with learned potentials", "space_group": "P-6m2", "cell": {"a": 7.082, "c": 3.813}, "sites": [["Y", "1a", 0, 0, 0], ["Rh", "3j", 0.5302, 0.4698, 0], ["Rh", "3k", 0.2024, 0.7976, 0.5], ["Ge", "3k", 0.8034, 0.1966, 0.5], ["Si", "1c", "1/3", "2/3", 0]]}}, "notes_on_the_results": {"notes": ["The relaxed crystal is itself among the listed phases, one built by analogy with a form of CeRh₆Ge₃Si.", "No lower state came from starting with parallel spins."]}, "run_times": {"relaxation_and_ground_state": ["The learned potential PET-MAD, first guess at the structure, which DFT may not use (11 atoms): 16 s on 4 vCPUs (AMD EPYC).", "r²SCAN single point, 5 runs (11 atoms): from 11 s (225 k-points, light settings) to 25 s (637 k-points) on 4 vCPUs (AMD EPYC), summing to 96 s.", "r²SCAN relaxation (11 atoms, 270 k-points, 5 steps): 32 s on 4 vCPUs (AMD EPYC).", "r²SCAN single point with band energies (11 atoms, 396 k-points, bands at 144 k-points): 18 s on 16 vCPUs (AMD EPYC).", "Together these used 14 vCPU-minutes."]}}